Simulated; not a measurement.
{"formula": "AgBiCr2O8", "space_group": "I-4", "property": "point defect", "of": {"defect": "Sr on Ag's site"}, "method": {"name": "r²SCAN supercell at one k-point, searched from several starting structures in PBEsol, corrected for its size, and set against HSE06's band edges", "program": "VASP 6.6.1, with our DFT code for the band edges and the permittivity, and pydefect 0.10.1 for the correction"}, "notes": ["Charges from +1 to −1 were calculated, in a supercell of 60 atoms whose images lie 9.9 Å apart. There, at one mean-value k-point, away from Γ, VASP relaxed ten defect structures with PBEsol, and then, with r²SCAN, the best at each charge that the defect held. A relaxation stops, often at its first step in the second functional, once it is predicted to gain under 4 meV more in the first or 8 meV in the second, and that gain is counted. One that runs out of steps may have up to 50 meV left. The size correction (after Kumagai and Oba) uses a static permittivity taken as 139 to over 200 by axis. In our DFT code's perturbation theory with r²SCAN a polar vibration is imaginary, at 24i cm⁻¹, so the crystal has no static permittivity of its own, and that vibration is taken as real and very soft.", "Only the nearest neighbours are listed, so longer bonds may be left out. In such a compound of Bi and Cr, HSE06's gap may be too wide as well as too narrow, and the levels' depths err with it. The edges' error also passes into the formation energies of charged states, and of those with a shallow or localised carrier.", "The remaining notes are on the crystal's structure and ground state.", "The gap in r²SCAN is typically 20 to 30% too narrow, by our tests.", "With spin–orbit coupling a gap in r²SCAN is usually too narrow, so it needn't be nearer the real one than the gap without."], "caution": "Some of these results are doubtful; see the notes after them.", "values": {"host_band_gap_eV": 2.54, "stable_charges": [1], "further_charges_may_be_stable": true, "transition_levels": [], "formation_energy_with_fermi_level_at_valence_band_top_eV": {"+1": -1.49}, "formation_energy_with_fermi_level_in_mid_gap_eV": -0.22, "growth_for_these_energies": {"chemical_potentials_from_elements_at_0_K_eV": {"Sr": -7.54, "Ag": -0.21}, "in_equilibrium_with": ["solid Ag₂CrO₄ from the Materials Project", "solid Bi₆Cr₂O₁₅ from the Materials Project", "solid CrO₂ from the Materials Project", "solid SrCrO₄ from the Materials Project"]}}, "structure": {"cell": {"a": 5.069, "c": 11.626}, "sites": [["Ag", "2a", 0, 0, 0], ["Bi", "2c", 0, 0.5, 0.25], ["Cr", "2b", 0, 0, 0.5], ["Cr", "2d", 0, 0.5, 0.75], ["O", "8g", 0.1232, 0.2398, 0.4201], ["O", "8g", 0.1295, 0.7435, 0.8259]], "relaxed_in": "r²SCAN", "starting_structure": "a measured one from the Crystallography Open Database"}, "ground_state": {"method": "r²SCAN", "program": "our DFT code", "energy_above_hull_meV_per_atom": 0, "magnetic_order": "none"}, "notes_on_the_results": {"notes": ["By its imaginary polar vibration the perfect crystal would distort at 0 K, and these numbers are for the undistorted form.", "Aligned by the mean electrostatic potential, HSE06's valence-band top lies 0.71 eV below r²SCAN's, and its conduction-band bottom 0.32 eV above r²SCAN's, whose gap is 1.52 eV with the supercell's settings. These values leave out spin–orbit coupling, which narrows the ground state's gap by 0.21 eV. Unless it is said below, a deep level stays put while those edges move, so its depth changes by that edge's shift.", "It isn't known whether the defect can turn negative.", "At a charge of +1, it has 8 O at 2.54 to 2.57 Å, where Ag had 8 O at 2.50 Å. At a charge of 0 the defect has the localised electron. 58% of its orbital is on one Cr. The Cr's 4 bonds to O, of 1.66 Å, lengthen by 0.04 Å.", "By these energies the crystal can't form from O₂ at 1000 K and 1 bar (−1.10 eV for O), so the growth that needs the least of that gas is taken, whether or not it is the best.", "The following capture's numbers are only for information, and aren't settled, since the energy of one of its two charges isn't. At a charge of 0 the defect can capture a hole from the valence-band top, which frees 2.21 eV. The atoms then move, by 2.5 amu^½ Å in mass-weighted distance, and give 0.52 eV to phonons, so the emission peaks at 1.69 eV. Of that relaxation, 0.24 eV is the correction for the cell's size, mostly for the ions' polarisation beyond it. The motion and its forces are only those within the cell. By the forces that set off that motion, the phonons' mean energy is 69 meV, and so the Huang–Rhys factor is 7.6. That makes the band 0.45 eV wide at half its height in the cold, and 0.48 eV at 300 K. The two states' parabolas cross 1.4 eV up, which is the classical barrier to capture without light. Any error in HSE06's gap passes into these energies.", "At a charge of −1 the extra electrons spread widely from each of the search's usual starting structures that settled in PBEsol, whose conduction band lies too low. So four distorted starting structures were relaxed again at a k-point where that band lies 0.06 eV higher. None gave a settled structure with those electrons localised in the gap. A DX centre isn't ruled out.", "An electron traps itself beside it by 0.33 eV, and in the perfect crystal by 0.32 eV, so the defect hardly binds it, and the energy and levels at a charge of 0 aren't counted.", "These numbers aren't settled, and are only for information. With the Fermi level at the valence-band top, the formation energy came out at 0.72 eV at a charge of 0. A localised carrier's energy is from an orbital of the distorted cell without it, and moves with its band edge from r²SCAN to HSE06. Counted from the valence-band top, the runs put the level (+1/0) at 2.21 eV.", "With the Fermi level less than 1.49 eV above the valence-band top its energy is below zero, so it would form until it had pushed the Fermi level back."], "on_the_method": {"known_error": "Twenty donors' levels were 0.15 eV from measured ones on average, but the seven deeper than 0.1 eV were 0.4 off and the worst 1.4; formation energies were 0.5 eV off for Schottky and Frenkel pairs, nearly all in halides, and a like calculation of neutral oxygen vacancies was 0.8 eV off."}}, "run_times": {"this_property": ["Our DFT code, r²SCAN single point (12 atoms, 75 k-points): 8 s on 4 vCPUs (Intel Xeon).", "Our DFT code, HSE06 single point with band energies (12 atoms, 75 k-points, bands at 5 k-points): 2.1 min on 16 vCPUs (Intel Xeon).", "Our DFT code, r²SCAN single point with band energies (12 atoms, 128 k-points, bands at 4 k-points): 11 s on 4 vCPUs (Intel Xeon).", "Our DFT code, r²SCAN DFPT Γ-point phonons, permittivity and Born charges with their ground state (12 atoms, 128 k-points, further k-points of its own for the field's response): 30 s on 16 vCPUs (AMD EPYC).", "Our DFT code, r²SCAN DFPT Γ-point phonons with their ground state (12 atoms, 432 k-points): 62 s on 16 vCPUs (AMD EPYC).", "pydefect, finite-size charge corrections, 15 runs: 2 to 4 s each on 4 vCPUs (AMD EPYC), summing to 40 s.", "Its runs, timed or not, include those on the perfect crystal, and any on an element, but not those behind its hull of competing phases."]}}